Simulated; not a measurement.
{"formula": "In2AlSb3", "space_group": "I-4m2", "property": "refractive index and optical absorption", "method": {"name": "r²SCAN+rVV10 by independent particles, moved to HSE06's gap, without excitons, local fields, phonons or spin–orbit coupling", "program": "dft", "known_error": "In our tests on 54 crystals with direct gaps over 1.2 eV, it missed the refractive index measured below the gap by 3% on average, while Abbe numbers were about a quarter too high, and absorption near the edge was often only half the measured."}, "notes": ["If p, d or f levels of Sb form a band edge, spin–orbit coupling mixes them, which can shrink the spread between polarisations.", "The remaining notes are on the crystal's structure and ground state.", "Without spin–orbit coupling, a narrow gap in r²SCAN+rVV10 of a compound of Sb, Te, Hg or Tl can be too wide as well as too narrow.", "With spin–orbit coupling a gap in r²SCAN+rVV10 is usually too narrow, so it needn't be nearer the real one than the gap without."], "caution": "Some of these results are doubtful; see the notes after them.", "values": {"refractive_index_at_long_wavelengths": 3.48, "electronic_permittivity": 12.1, "refractive_index_at_589_nm": 4.72, "refractive_index_at_589_nm_by_polarisation": {"across c": 4.74, "along c": 4.7}, "birefringence_at_long_wavelengths": 0.005, "birefringence_at_589_nm": 0.034, "abbe_number": null, "onset_of_direct_absorption_at_1_per_μm_eV": 1.07, "onset_above_band_gap_eV": 0.13, "onset_of_direct_absorption_at_10_per_μm_eV": 1.99, "direct_absorption_at_589_nm_per_μm": 17, "efficiency_of_an_ideal_solar_cell_0.5_μm_thick_by_direct_absorption_percent": 27.4}, "structure": {"cell": {"a": 4.519, "c": 19.212}, "sites": [["In", "4e", 0, 0, 0.3365], ["Al", "2a", 0, 0, 0], ["Sb", "2c", 0, 0.5, 0.25], ["Sb", "4f", 0, 0.5, 0.5761]], "relaxed_in": "r²SCAN+rVV10", "starting_structure": "a calculated one, made by putting other elements into a structure from the Materials Project or the Crystallography Open Database and relaxing it with the learned potential PET-OMat"}, "ground_state": {"method": "r²SCAN+rVV10", "program": "dft", "energy_above_hull_meV_per_atom": 8, "magnetic_order": "none"}, "notes_on_the_results": {"notes": ["Every transition is moved up by 0.25 eV, which makes the least direct gap 0.94 eV, as in HSE06. That is also its band gap.", "The transition across r²SCAN+rVV10's least direct gap, at Γ, is allowed: its Kane energy 2|p|²/m is 11 eV, as a mean over polarisations (16 across c and 0.00 along c). That is summed over the 2 transitions within about 0.03 eV of the lowest. Another strong transition lies only 0.14 eV higher, and isn't counted.", "Some polarisation reaches 1 per μm at 1.00 eV, and at 1.13 eV all of them do, a spread of 0.13 eV. By axis, it is first reached at 1.00 eV across c and 1.13 eV along c.", "Up to 8 eV, the mean ε₂, smoothed, has peaks of 14 at 2.4 eV and 26 at 4.0 eV.", "Light of 589 nm lies above the direct gap, so the index there is the real part of a complex one, which we haven't tested and which can change fast with the wavelength. The mean index doesn't rise from 656 nm to 486, where it is 4.29 and 3.91, so it has no Abbe number.", "Sunlight (AM1.5G) offers 51.3 mA/cm² above the band gap of 0.94 eV, of which a film 500 nm thick on a mirror, with no reflection at its front, absorbs 45.5. With only the radiative loss of a perfect absorber with that gap, a film's efficiency would be 27.4%.", "Spin–orbit coupling, which is left out, narrows the least direct gap by 0.24 eV, and may move the onsets by as much.", "The onsets share the error of HSE06's gap. In our tests on 27 semiconductors to which it gave under 1 eV, HSE06 missed the measured gap by 0.2 eV on average."]}, "run_times": {"this_property": ["HSE06 single point (6 atoms, 72 k-points): 13 s on 16 vCPUs (AMD EPYC).", "r²SCAN+rVV10 single point with independent-particle optics, 2 runs (6 atoms, 243 k-points): 30 s (1 k-point for the optics, 11 empty bands) and 98 s (35 empty bands) on 4 vCPUs.", "Together these used 12 vCPU-minutes."]}}